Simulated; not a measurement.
{"formula": "SrYbI4", "space_group": "P2/m", "property": "effective masses", "method": {"name": "r²SCAN+rVV10 without spin–orbit coupling or phonons, as the bare bands' conductivity masses, averaged over each edge's carriers at 300 K", "program": "The DFT code and BoltzTraP2 26.3.1"}, "notes": ["The layers lie in the bc plane.", "A carrier's mass is the harmonic mean over directions.", "The distance to the next band is the least at one k-point, among the states within 0.1 eV of the edge.", "Spin–orbit coupling on its heavy atoms can change the masses markedly.", "Values are capped at 50 mₑ. A heavier mass is only rough, and the interpolation's noise can make it far too light.", "Coordinates of k are in the reciprocal axes of the conventional cell.", "The remaining notes are on the crystal's structure and ground state.", "r²SCAN binds trivalent Yb too weakly, by about 0.6 eV for each Yb atom beyond its usual error, and divalent YbCl₂ by 0.4, in our tests against measurement.", "r²SCAN puts ytterbium's filled 4f states too high, so the real gap may be much wider than r²SCAN's.", "The ground state's two gaps alone don't show whether spin–orbit coupling has inverted the bands.", "With spin–orbit coupling a gap in r²SCAN+rVV10 is usually too narrow, unless the bands are inverted, so it needn't be nearer the real one than the gap without."], "caution": "Some of these results are doubtful; see the notes after them.", "structure": {"cell": {"a": 7.48, "b": 4.565, "c": 7.965, "beta": 110.44}, "sites": [["Sr", "1a", 0, 0, 0], ["Yb", "1f", 0, 0.5, 0.5], ["I", "2m", 0.2531, 0, 0.7373], ["I", "2n", 0.2584, 0.5, 0.2663]], "relaxed_in": "r²SCAN+rVV10", "starting_structure": "a calculated one from the Alexandria database"}, "values": {"electron_mass_mₑ": 0.56, "electron_masses_by_direction_mₑ": {"along c": 0.48, "along b": 0.49, "normal to the bc plane": 0.86}, "electron_mass_within_layers_mₑ": 0.48, "electron_density_of_states_mass_mₑ": 0.76, "effective_density_of_conduction_states_at_300_K_per_cm3": 1.7e+19, "conduction_bottom_at": "zone-boundary point k = (0.5, 0.5, −0.5)", "distance_to_the_next_conduction_band_eV": 0.13, "hole_mass_mₑ": "over 50", "hole_masses_by_direction_mₑ": {"along b": 40, "at 4° from the normal to the ab plane": "over 50", "at 4° from a": "over 50"}, "hole_mass_within_layers_mₑ": "over 50", "hole_density_of_states_mass_mₑ": 49, "effective_density_of_valence_states_at_300_K_per_cm3": 8.6e+21, "valence_top_at": "Γ", "distance_to_the_next_valence_band_eV": 0.0}, "ground_state": {"method": "r²SCAN+rVV10", "program": "dft", "energy_above_hull_meV_per_atom": 16, "magnetic_order": "none"}, "notes_on_the_results": {"notes": ["Holes, whose edge lies at Γ: 39.6 mₑ along b, 620 at 4° from the normal to the ab plane and 1100 at 4° from a, with a harmonic mean of 110. Within the layers the mass runs from 39.6 mₑ along b to 670 along c, with a harmonic mean of 75, or 44.2 with the heavier counted as 50. Their density-of-states mass, with all bands and valleys, is 49.1 mₑ. At the edge's own wavevector, the next band lies 0.01 eV lower. Among the states within 0.1 eV of the edge, that vertical distance falls to zero.", "The gap of these bands, 0.84 eV, is well under HSE06's, 3.06, so their edges may be other states than the real ones, or have other shapes.", "r²SCAN+rVV10 puts ytterbium's filled 4f states too high, so the holes here may be theirs where a real crystal's aren't."], "on_the_method": {"known_error": "We have no test on bands as narrow as its holes', whose masses depend strongly on the functional, and whose real carriers often hop as small polarons."}}, "run_times": {"this_property": ["r²SCAN+rVV10 single point with band energies, 6 runs (6 atoms, 96 k-points): from 9 s (bands at 72 k-points) to 14 s (bands at 279 k-points) on 16 vCPUs (Intel Xeon), summing to 67 s.", "r²SCAN+rVV10 single point with band energies (6 atoms, 96 k-points, bands at 1 k-point): 30 s on 4 vCPUs (Intel Xeon).", "BoltzTraP2, band interpolation and Boltzmann transport (6 atoms, 9 bands, 664 irreducible k-points): 33 s on 4 vCPUs (AMD EPYC).", "Together these used 22 vCPU-minutes."]}}